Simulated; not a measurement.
{"formula": "Rb4KCu3F12", "space_group": "I4/mmm", "property": "refractive index and optical absorption", "method": {"name": "r²SCAN by independent particles, moved to HSE06's gap, without excitons, local fields, phonons or spin–orbit coupling", "program": "dft", "known_error": "We have no test on magnets, and in our tests on 54 other crystals with direct gaps over 1.2 eV, it missed the refractive index measured below the gap by 3% on average."}, "notes": ["HSE06 can hold up moments and open a false gap in a compound of more than divalent copper that is really a metal.", "The onsets share the error of HSE06's gap. In our tests on 44 magnetic insulators of 3d metals, HSE06 missed the measured gap, mostly an edge of absorption, by 0.7 eV on average, and was usually too wide.", "The remaining notes are on the crystal's structure and ground state.", "r²SCAN can choose the wrong magnetic order, or give one to a crystal that really has none."], "caution": "Some of these results are doubtful; see the notes after them.", "values": {"refractive_index_at_long_wavelengths": 1.89, "electronic_permittivity": 3.61, "refractive_index_at_589_nm": 3.15, "refractive_index_at_589_nm_by_polarisation": {"across c": 3.85, "along c": 1.74}, "birefringence_at_long_wavelengths": 0.365, "birefringence_at_589_nm": 2.109, "abbe_number": null, "onset_of_direct_absorption_at_1_per_μm_eV": 1.95, "onset_above_band_gap_eV": 0.0, "onset_of_direct_absorption_at_10_per_μm_eV": 1.98, "direct_absorption_at_589_nm_per_μm": 30, "efficiency_of_an_ideal_solar_cell_0.5_μm_thick_by_direct_absorption_percent": 23.8}, "structure": {"cell": {"a": 8.517, "c": 8.387}, "sites": [["Rb", "8f", 0.25, 0.25, 0.25], ["K", "2a", 0, 0, 0], ["Cu", "2b", 0, 0, 0.5], ["Cu", "4c", 0, 0.5, 0], ["F", "4d", 0, 0.5, 0.25], ["F", "4e", 0, 0, 0.2812], ["F", "8i", 0.2864, 0, 0], ["F", "8j", 0.267, 0.5, 0]], "relaxed_in": "r²SCAN", "starting_structure": "a calculated one from the Alexandria database"}, "ground_state": {"method": "r²SCAN", "program": "dft", "energy_above_hull_meV_per_atom": 6, "magnetic_order": "antiferromagnetic"}, "notes_on_the_results": {"notes": ["Every transition is moved up by 1.42 eV, which makes the least direct gap 1.95 eV, as in HSE06. That is also its band gap. The calculated cell, of 40 atoms, is nearly 4 copies of a smaller one, whose bands it folds together, so the least direct gap here may be an indirect gap of that smaller cell.", "The transition across r²SCAN's least direct gap is weak: its Kane energy 2|p|²/m is 0.91 eV, as a mean over polarisations (1.4 across c and 0.00 along c). That is summed over the 2 transitions within about 0.03 eV of the lowest. No transition at that point up to 3.0 eV higher has a mean Kane energy of 1 eV. But absorption is strong just above that gap, so the transition across the least direct gap doesn't describe the edge.", "Some polarisation reaches 1 per μm at 1.95 eV, and at 2.68 eV all of them do, a spread of 0.73 eV. By axis, it is first reached at 1.95 eV across c and 2.68 eV along c.", "Up to 9 eV, the mean ε₂, smoothed by 0.1 eV, has 6 peaks, of which the lowest in energy and the most prominent are 9.3 at 2.2 eV, 1.8 at 2.8 eV, 0.78 at 4.1 eV and 1.4 at 6.7 eV.", "Light of 589 nm lies above the direct gap, so the index there is the real part of a complex one, which we haven't tested and which can change fast with the wavelength. The mean index doesn't rise from 656 nm to 486, where it is 2.73 and 0.90, so it has no Abbe number.", "The mean indices, the absorption, its onsets and the efficiency are from n and k averaged over the three principal polarisations, whose permittivities are the eigenvalues of the complex tensor. The electronic permittivity is the mean of those eigenvalues in the static limit, and so needn't be the mean index squared. At 589 nm the three polarisations have indices of 1.74, 3.85 and 3.85, and coefficients 4πk/λ of 0.17, 45 and 45 per μm. Where the polarisations differ much, a real film or powder can be far from their mean, depending on its grains' size and orientation.", "Sunlight (AM1.5G) offers 15.7 mA/cm² above the band gap of 1.95 eV, of which a film 500 nm thick on a mirror, with no reflection at its front, absorbs 15.7. With only the radiative loss of a perfect absorber with that gap, a film's efficiency would be 23.8%. That is as uncertain as the absorption near the edge.", "The shift exceeds the gap that it corrects, so the strength of the absorption near the edge is uncertain. Where that absorption is strong, the index is uncertain too, even at long wavelengths. In a magnet one shift for all transitions is crude, and those within an ion's own shell, which colour many such crystals, are missing.", "The remaining notes are on the crystal's structure and ground state.", "The crystal's relaxation began in space group Im-3m with 20 atoms in the primitive cell, and didn't keep that symmetry.", "Against the structure on which the magnetic orders were first compared, the lowest one's relaxation shifts atoms by up to 0.14 Å.", "Without a U, the gap in r²SCAN of a compound with moments on an open d shell can be several times too narrow."]}, "run_times": {"this_property": ["HSE06 single point with band energies (40 atoms, 3×3×3 k-mesh, bands at 5 k-points, spin-polarised): 2.3 min on 32 vCPUs (Intel Xeon).", "r²SCAN single point with independent-particle optics (40 atoms, 256 k-points, 312 bands, k·p interpolation between the k-points, spin-polarised): 5.8 min on 16 vCPUs (Intel Xeon).", "r²SCAN single point with independent-particle optics (40 atoms, 256 k-points, 1 k-point for the optics, 52 empty bands, spin-polarised): 2.3 min on 16 vCPUs (Intel Xeon).", "Together these used 3.4 vCPU-hours."]}}